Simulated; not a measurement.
{"formula": "LaY2ScSe6", "space_group": "R3", "property": "Seebeck coefficient against doping and temperature", "of": {"carriers": "holes"}, "method": {"name": "Boltzmann equation at a constant relaxation time, on r²SCAN's bands with spin–orbit coupling and without rVV10", "program": "The DFT code and BoltzTraP2 26.3.1", "known_error": "In our only tests with gaps over 1 eV in r²SCAN, on three oxides and TiCoSb, whose gaps reach 2.2 eV, it fell short of all 14 measured coefficients, typically by a third."}, "notes": ["BoltzTraP2 interpolated the bands from 121 k-points that symmetry leaves distinct, and misses further points near the edges by about 2 meV.", "Each mass is that of one parabolic band with as many holes and the same conductivity or Seebeck coefficient.", "The values without an axis are for grains of all orientations side by side.", "While one sign of carrier conducts, the coefficient depends on how the relaxation time changes with energy, and not on its length. The second set of values has scattering in proportion to the density of states, which in doped crystals missed measurements by more, nearly always falling short, and sometimes had the wrong sign.", "Doping only moves the Fermi level in the static crystal's bands, which is crude at 10²¹ per cm³. Phonon drag and polarons are left out, and whether the crystal can be so doped or so heated isn't calculated.", "The remaining notes are on the crystal's structure and ground state.", "The gap in r²SCAN+rVV10 is typically 20 to 30% too narrow, by our tests."], "values": {"net_doping_per_cm3": [1e+18, 1e+19, 1e+20, 1e+21], "seebeck_coefficient_microvolt_per_K": {"300 K": [472, 282, 143, 70], "600 K": [634, 438, 256, 119], "900 K": [717, 520, 326, 156]}, "seebeck_coefficient_with_scattering_by_density_of_states_microvolt_per_K": {"300 K": [376, 185, 43, -14], "600 K": [507, 310, 130, 13], "900 K": [594, 396, 204, 50]}, "seebeck_coefficient_by_axis_microvolt_per_K": {"a": {"300 K": [491, 302, 154, 55], "600 K": [635, 438, 253, 104], "900 K": [710, 512, 318, 146]}, "c": {"300 K": [450, 260, 126, 91], "600 K": [632, 436, 262, 138], "900 K": [727, 529, 337, 168]}}, "conductivity_over_relaxation_time_1e18_per_ohm_m_s": {"300 K": [0.03, 0.29, 2.3, 14], "600 K": [0.019, 0.19, 1.7, 12], "900 K": [0.013, 0.13, 1.2, 9.4]}, "conductivity_over_relaxation_time_by_axis_1e18_per_ohm_m_s": {"a": {"300 K": [0.024, 0.23, 2.1, 13], "600 K": [0.016, 0.16, 1.5, 10], "900 K": [0.011, 0.11, 1.0, 7.8]}, "c": {"300 K": [0.043, 0.4, 2.7, 18], "600 K": [0.023, 0.23, 2.1, 15], "900 K": [0.016, 0.16, 1.6, 13]}}, "fermi_level_below_the_valence_band_top_eV": {"300 K": [-0.07, -0.01, 0.07, 0.21], "600 K": [-0.24, -0.12, 0.01, 0.17], "900 K": [-0.44, -0.26, -0.08, 0.13]}, "conductivity_mass_in_electron_masses": {"300 K": [0.93, 0.97, 1.2, 2.0], "600 K": [1.5, 1.5, 1.7, 2.4], "900 K": [2.2, 2.2, 2.3, 3.0]}, "seebeck_mass_in_electron_masses": {"300 K": [0.84, 0.88, 1.2, 2.4], "600 K": [1.5, 1.5, 1.7, 2.2], "900 K": [1.9, 1.9, 1.9, 2.2]}, "highest_power_factor_over_relaxation_time_1e10_W_per_m_K2_s": {"300 K": 6.9, "600 K": 17, "900 K": 23}, "doping_at_that_power_factor_per_cm3": {"300 K": 9e+20, "600 K": 7e+20, "900 K": 8e+20}, "seebeck_coefficient_at_that_power_factor_microvolt_per_K": {"300 K": 71, "600 K": 139, "900 K": 169}, "with_a_coefficient_of_at_least_100_microvolt_per_K": {"highest_power_factor_over_relaxation_time_1e10_W_per_m_K2_s": {"300 K": 6.2}, "doping_at_that_power_factor_per_cm3": {"300 K": 3e+20}, "seebeck_coefficient_at_that_power_factor_microvolt_per_K": {"300 K": 100}}, "gap_of_these_bands_eV": 2.12}, "structure": {"cell": {"a": 7.167, "c": 19.195}, "sites": [["La", "3a", 0, 0, 0], ["Y", "3a", 0, 0, 0.2009], ["Y", "3a", 0, 0, 0.7089], ["Sc", "3a", 0, 0, 0.5116], ["Se", "9b", 0.0081, 0.3584, 0.7744], ["Se", "9b", 0.055, 0.6898, 0.2715]], "relaxed_in": "r²SCAN+rVV10", "starting_structure": "a calculated one from the Alexandria database"}, "ground_state": {"method": "r²SCAN+rVV10", "program": "dft", "energy_above_hull_meV_per_atom": 90, "magnetic_order": "none"}, "notes_on_the_results": {"notes": ["The bands have a gap of 2.12 eV, against a gap of 2.22 eV without spin–orbit coupling. r²SCAN puts empty f bands too low and filled ones too high, so these results would be unreliable if the narrow f bands of La lay near a band edge, which this calculation doesn't tell.", "Within 0.3 eV of their top, the valence bands have maxima at Γ (one valley), at Γ (one valley, 0.09 eV lower) and at the zone-boundary point k = (0.5, 0, 0.5) (3 valleys, in one spin–orbit branch, 0.21 eV lower). Here k is in the reciprocal axes of the conventional cell. Valleys with a barrier of under 15 meV between them count as one. Where the coupling parts the spins, a valley that is named for a point may lie beside it.", "The highest power factor is sought among the dopings of 10¹⁷ to 10²¹ per cm³ that give the coefficient the carriers' own sign, and leave the Fermi level within 0.5 eV of the gap. At 300 K its coefficient is under 100 μV/K in size, so the carriers' own conduction of heat would leave a poor thermoelectric."]}, "run_times": {"this_property": ["r²SCAN single point, 2 runs (10 atoms): 13 s (50 k-points) and 26 s (162 k-points) on 4 vCPUs (AMD EPYC).", "r²SCAN single point with band energies, 3 runs (10 atoms, 50 k-points): from 14 s (bands at 15 k-points) to 25 s (bands at 41 k-points) on 4 vCPUs (AMD EPYC), summing to 57 s.", "r²SCAN+SOC single point with band energies, 3 runs (10 atoms, 50 k-points): from 18 s (bands at 4 k-points) to 95 s (bands at 127 k-points) on 16 vCPUs (Intel Xeon), summing to 2.3 min.", "BoltzTraP2, band interpolation and Boltzmann transport (10 atoms, 30 bands, 121 irreducible k-points): 9 s on 4 vCPUs (Intel Xeon).", "BoltzTraP2, band interpolation and search for valleys (10 atoms, 30 bands, 121 irreducible k-points): 3 s on 4 vCPUs (Intel Xeon).", "Together these used 44 vCPU-minutes."]}}